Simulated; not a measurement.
{"formula": "NiB2S4O16", "space_group": "C2/c", "property": "infrared spectrum", "method": {"name": "r²SCAN+U (U = 2.4 eV on Ni), from the harmonic vibrations at Γ and the Born charges, with those charges from Berry phases, and with the electronic permittivity in HSE06", "program": "dft", "known_error": "In our tests of r²SCAN on 200 measured infrared and Raman lines of 41 crystals, half of the frequencies were within 1.6% and nine in ten within 7%, soft ones worst, but no intensity was compared with a measurement; none of those tests was on a magnet."}, "notes": ["In our tests HSE06's electronic permittivity was 5% below the measured one in MnO, and 7 to 25% below PBEsol+U's in four oxides.", "By symmetry, the optical modes are 34Ag + 35Bg, seen in Raman spectra alone; and 33Au + 33Bu, seen in infrared spectra alone.", "Only a few kinds of bond are examined in naming a mode's motion, so it may also stretch others.", "The lines are at their harmonic, transverse frequencies. Stability away from Γ wasn't calculated. Intensities are areas, averaged over directions and for a mole of the formula as it's written. A relative one has the largest as 100, and is null where symmetry forbids the line. Brackets give the direction of the field that is absorbed. Only the main shares of the kinetic energy are given.", "The remaining notes are on the crystal's structure and ground state.", "In our tests on oxides of divalent Mn or Ni, the gap in r²SCAN with a U was mostly too narrow, by up to 1.8 eV.", "r²SCAN+U can choose the wrong magnetic order, or give one to a crystal that really has none."], "caution": "Some of these results are doubtful; see the notes after them.", "values": {"infrared_active_lines": 66, "strongest_line_cm-1": 893, "its_intensity_km_per_mol": 3476, "total_intensity_km_per_mol": 17948, "highest_polar_longitudinal_frequency_cm-1": 1422, "lines": [{"frequency_cm-1": 19, "symmetry": "Bg", "relative_intensity": null, "raman_active": true, "kinetic_energy": "O 83%"}, {"frequency_cm-1": 56, "symmetry": "Bg", "relative_intensity": null, "raman_active": true, "kinetic_energy": "O 64%, S 22%"}, {"frequency_cm-1": 58, "symmetry": "Bu (⊥ b)", "relative_intensity": 0, "raman_active": false, "kinetic_energy": "O 86%"}, {"frequency_cm-1": 68, "symmetry": "Ag", "relative_intensity": null, "raman_active": true, "kinetic_energy": "O 76%, S 18%"}, {"frequency_cm-1": 70, "symmetry": "Ag", "relative_intensity": null, "raman_active": true, "kinetic_energy": "O 64%, S 18%, Ni 18%"}, {"frequency_cm-1": 92, "symmetry": "Au (∥ b)", "relative_intensity": 0, "raman_active": false, "kinetic_energy": "O 71%, S 27%"}, {"frequency_cm-1": 99, "symmetry": "Ag", "relative_intensity": null, "raman_active": true, "kinetic_energy": "O 77%, S 22%"}, {"frequency_cm-1": 102, "symmetry": "Bu (⊥ b)", "relative_intensity": 0, "raman_active": false, "kinetic_energy": "O 91%"}, {"frequency_cm-1": 105, "symmetry": "Au (∥ b)", "relative_intensity": 0, "raman_active": false, "kinetic_energy": "O 87%"}, {"frequency_cm-1": 110, "symmetry": "Bg", "relative_intensity": null, "raman_active": true, "kinetic_energy": "O 74%"}, {"frequency_cm-1": 113, "symmetry": "Bg", "relative_intensity": null, "raman_active": true, "kinetic_energy": "O 69%, S 25%"}, {"frequency_cm-1": 116, "symmetry": "Bu (⊥ b)", "relative_intensity": 0, "raman_active": false, "kinetic_energy": "O 79%, S 17%"}, {"frequency_cm-1": 124, "symmetry": "Au (∥ b)", "relative_intensity": 0, "raman_active": false, "kinetic_energy": "O 74%, S 22%"}, {"frequency_cm-1": 127, "symmetry": "Bg", "relative_intensity": null, "raman_active": true, "kinetic_energy": "O 66%, Ni 17%, S 17%"}, {"frequency_cm-1": 134, "symmetry": "Ag", "relative_intensity": null, "raman_active": true, "kinetic_energy": "O 77%, S 21%"}, {"frequency_cm-1": 140, "symmetry": "Au (∥ b)", "relative_intensity": 0, "raman_active": false, "kinetic_energy": "O 94%"}, {"frequency_cm-1": 141, "symmetry": "Ag", "relative_intensity": null, "raman_active": true, "kinetic_energy": "O 86%"}, {"frequency_cm-1": 146, "symmetry": "Au (∥ b)", "relative_intensity": 0, "raman_active": false, "kinetic_energy": "O 71%, S 25%"}, {"frequency_cm-1": 153, "symmetry": "Ag", "relative_intensity": null, "raman_active": true, "kinetic_energy": "O 80%"}, {"frequency_cm-1": 156, "symmetry": "Bu (⊥ b)", "relative_intensity": 0, "raman_active": false, "kinetic_energy": "O 82%"}, {"frequency_cm-1": 160, "symmetry": "Bg", "relative_intensity": null, "raman_active": true, "kinetic_energy": "O 81%"}, {"frequency_cm-1": 165, "symmetry": "Bu (⊥ b)", "relative_intensity": 0, "raman_active": false, "kinetic_energy": "O 51%, Ni 32%, S 16%"}, {"frequency_cm-1": 178, "symmetry": "Bg", "relative_intensity": null, "raman_active": true, "kinetic_energy": "O 63%, Ni 28%"}, {"frequency_cm-1": 185, "symmetry": "Au (∥ b)", "relative_intensity": 4, "raman_active": false, "kinetic_energy": "Ni 66%, O 31%"}, {"frequency_cm-1": 190, "symmetry": "Bg", "relative_intensity": null, "raman_active": true, "kinetic_energy": "O 82%"}, {"frequency_cm-1": 194, "symmetry": "Ag", "relative_intensity": null, "raman_active": true, "kinetic_energy": "O 58%, Ni 33%"}, {"frequency_cm-1": 206, "symmetry": "Ag", "relative_intensity": null, "raman_active": true, "kinetic_energy": "O 71%, Ni 23%"}, {"frequency_cm-1": 207, "symmetry": "Bu (⊥ b)", "relative_intensity": 4, "raman_active": false, "kinetic_energy": "Ni 57%, O 30%"}, {"frequency_cm-1": 219, "symmetry": "Au (∥ b)", "relative_intensity": 0, "raman_active": false, "kinetic_energy": "O 81%, S 16%"}, {"frequency_cm-1": 228, "symmetry": "Bu (⊥ b)", "relative_intensity": 0, "raman_active": false, "kinetic_energy": "O 83%"}, {"frequency_cm-1": 231, "symmetry": "Au (∥ b)", "relative_intensity": 0, "raman_active": false, "kinetic_energy": "O 86%"}, {"frequency_cm-1": 236, "symmetry": "Bg", "relative_intensity": null, "raman_active": true, "kinetic_energy": "O 53%, Ni 30%, S 16%"}, {"frequency_cm-1": 245, "symmetry": "Bu (⊥ b)", "relative_intensity": 1, "raman_active": false, "kinetic_energy": "O 46%, Ni 42%"}, {"frequency_cm-1": 248, "symmetry": "Bg", "relative_intensity": null, "raman_active": true, "kinetic_energy": "O 63%, Ni 18%, S 17%"}, {"frequency_cm-1": 251, "symmetry": "Ag", "relative_intensity": null, "raman_active": true, "kinetic_energy": "O 75%, S 23%"}, {"frequency_cm-1": 273, "symmetry": "Ag", "relative_intensity": null, "raman_active": true, "kinetic_energy": "O 78%, S 21%"}, {"frequency_cm-1": 279, "symmetry": "Au (∥ b)", "relative_intensity": 0, "raman_active": false, "kinetic_energy": "O 77%, S 16%"}, {"frequency_cm-1": 283, "symmetry": "Bg", "relative_intensity": null, "raman_active": true, "kinetic_energy": "O 47%, Ni 33%, S 18%"}, {"frequency_cm-1": 284, "symmetry": "Ag", "relative_intensity": null, "raman_active": true, "kinetic_energy": "O 79%, S 20%"}, {"frequency_cm-1": 297, "symmetry": "Bu (⊥ b)", "relative_intensity": 0, "raman_active": false, "kinetic_energy": "O 85%"}, {"frequency_cm-1": 305, "symmetry": "Au (∥ b)", "relative_intensity": 0, "raman_active": false, "kinetic_energy": "O 77%, S 18%"}, {"frequency_cm-1": 309, "symmetry": "Bu (⊥ b)", "relative_intensity": 1, "raman_active": false, "kinetic_energy": "O 83%"}, {"frequency_cm-1": 314, "symmetry": "Bg", "relative_intensity": null, "raman_active": true, "kinetic_energy": "O 71%, Ni 18%"}, {"frequency_cm-1": 322, "symmetry": "Au (∥ b)", "relative_intensity": 0, "raman_active": false, "kinetic_energy": "O 96%"}, {"frequency_cm-1": 326, "symmetry": "Bu (⊥ b)", "relative_intensity": 2, "raman_active": false, "kinetic_energy": "O 75%"}, {"frequency_cm-1": 339, "symmetry": "Bg", "relative_intensity": null, "raman_active": true, "kinetic_energy": "O 91%"}, {"frequency_cm-1": 372, "symmetry": "Bu (⊥ b)", "relative_intensity": 2, "raman_active": false, "kinetic_energy": "O 87%"}, {"frequency_cm-1": 379, "symmetry": "Ag", "relative_intensity": null, "raman_active": true, "kinetic_energy": "O 80%"}, {"frequency_cm-1": 379, "symmetry": "Bg", "relative_intensity": null, "raman_active": true, "kinetic_energy": "O 73%, S 24%"}, {"frequency_cm-1": 385, "symmetry": "Ag", "relative_intensity": null, "raman_active": true, "kinetic_energy": "O 83%"}, {"frequency_cm-1": 394, "symmetry": "Au (∥ b)", "relative_intensity": 0, "raman_active": false, "kinetic_energy": "O 90%"}, {"frequency_cm-1": 412, "symmetry": "Au (∥ b)", "relative_intensity": 0, "raman_active": false, "kinetic_energy": "O 95%"}, {"frequency_cm-1": 414, "symmetry": "Bu (⊥ b)", "relative_intensity": 0, "raman_active": false, "kinetic_energy": "O 95%"}, {"frequency_cm-1": 416, "symmetry": "Ag", "relative_intensity": null, "raman_active": true, "kinetic_energy": "O 92%"}, {"frequency_cm-1": 417, "symmetry": "Bg", "relative_intensity": null, "raman_active": true, "kinetic_energy": "O 91%"}, {"frequency_cm-1": 427, "symmetry": "Bu (⊥ b)", "relative_intensity": 0, "raman_active": false, "kinetic_energy": "O 96%"}, {"frequency_cm-1": 434, "symmetry": "Bg", "relative_intensity": null, "raman_active": true, "kinetic_energy": "O 95%"}, {"frequency_cm-1": 462, "symmetry": "Ag", "relative_intensity": null, "raman_active": true, "kinetic_energy": "O 89%"}, {"frequency_cm-1": 462, "symmetry": "Au (∥ b)", "relative_intensity": 0, "raman_active": false, "kinetic_energy": "O 88%"}, {"frequency_cm-1": 469, "symmetry": "Bg", "relative_intensity": null, "raman_active": true, "kinetic_energy": "O 83%"}, {"frequency_cm-1": 483, "symmetry": "Bu (⊥ b)", "relative_intensity": 8, "raman_active": false, "kinetic_energy": "O 88%"}, {"frequency_cm-1": 497, "symmetry": "Bg", "relative_intensity": null, "raman_active": true, "kinetic_energy": "O 90%"}, {"frequency_cm-1": 502, "symmetry": "Au (∥ b)", "relative_intensity": 3, "raman_active": false, "kinetic_energy": "O 72%, S 15%"}, {"frequency_cm-1": 503, "symmetry": "Ag", "relative_intensity": null, "raman_active": true, "kinetic_energy": "O 75%, B 16%"}, {"frequency_cm-1": 514, "symmetry": "Bu (⊥ b)", "relative_intensity": 13, "raman_active": false, "kinetic_energy": "O 80%, S 15%"}, {"frequency_cm-1": 517, "symmetry": "Ag", "relative_intensity": null, "raman_active": true, "kinetic_energy": "O 66%, S 19%"}, {"frequency_cm-1": 525, "symmetry": "Au (∥ b)", "relative_intensity": 0, "raman_active": false, "kinetic_energy": "O 86%"}, {"frequency_cm-1": 528, "symmetry": "Ag", "relative_intensity": null, "raman_active": true, "kinetic_energy": "O 83%"}, {"frequency_cm-1": 535, "symmetry": "Ag", "relative_intensity": null, "raman_active": true, "kinetic_energy": "O 67%, S 24%"}, {"frequency_cm-1": 540, "symmetry": "Bg", "relative_intensity": null, "raman_active": true, "kinetic_energy": "O 58%, S 26%, B 16%"}, {"frequency_cm-1": 546, "symmetry": "Au (∥ b)", "relative_intensity": 2, "raman_active": false, "kinetic_energy": "O 75%, S 16%"}, {"frequency_cm-1": 560, "symmetry": "Bu (⊥ b)", "relative_intensity": 14, "raman_active": false, "kinetic_energy": "O 65%, S 28%"}, {"frequency_cm-1": 567, "symmetry": "Bu (⊥ b)", "relative_intensity": 0, "raman_active": false, "kinetic_energy": "O 64%, S 21%"}, {"frequency_cm-1": 567, "symmetry": "Au (∥ b)", "relative_intensity": 1, "raman_active": false, "kinetic_energy": "O 71%, S 17%"}, {"frequency_cm-1": 567, "symmetry": "Bg", "relative_intensity": null, "raman_active": true, "kinetic_energy": "O 68%, S 24%"}, {"frequency_cm-1": 572, "symmetry": "Ag", "relative_intensity": null, "raman_active": true, "kinetic_energy": "O 61%, S 29%"}, {"frequency_cm-1": 593, "symmetry": "Bu (⊥ b)", "relative_intensity": 0, "raman_active": false, "kinetic_energy": "O 79%, S 17%"}, {"frequency_cm-1": 596, "symmetry": "Ag", "relative_intensity": null, "raman_active": true, "kinetic_energy": "O 78%, S 19%"}, {"frequency_cm-1": 596, "symmetry": "Au (∥ b)", "relative_intensity": 4, "raman_active": false, "kinetic_energy": "O 78%, S 19%"}, {"frequency_cm-1": 600, "symmetry": "Bg", "relative_intensity": null, "raman_active": true, "kinetic_energy": "O 75%, S 22%"}, {"frequency_cm-1": 601, "symmetry": "Au (∥ b)", "relative_intensity": 0, "raman_active": false, "kinetic_energy": "O 69%, S 27%"}, {"frequency_cm-1": 618, "symmetry": "Au (∥ b)", "relative_intensity": 0, "raman_active": false, "kinetic_energy": "O 66%, S 20%"}, {"frequency_cm-1": 625, "symmetry": "Bu (⊥ b)", "relative_intensity": 21, "raman_active": false, "kinetic_energy": "O 67%, S 23%"}, {"frequency_cm-1": 630, "symmetry": "Ag", "relative_intensity": null, "raman_active": true, "kinetic_energy": "O 74%, S 20%"}, {"frequency_cm-1": 638, "symmetry": "Bg", "relative_intensity": null, "raman_active": true, "kinetic_energy": "O 75%, S 21%"}, {"frequency_cm-1": 658, "symmetry": "Bg", "relative_intensity": null, "raman_active": true, "kinetic_energy": "O 73%, S 20%"}, {"frequency_cm-1": 658, "symmetry": "Bu (⊥ b)", "relative_intensity": 9, "raman_active": false, "kinetic_energy": "O 71%, S 25%"}, {"frequency_cm-1": 690, "symmetry": "Ag", "relative_intensity": null, "raman_active": true, "kinetic_energy": "O 78%, S 22%"}, {"frequency_cm-1": 702, "symmetry": "Au (∥ b)", "relative_intensity": 0, "raman_active": false, "kinetic_energy": "O 71%, S 28%"}, {"frequency_cm-1": 707, "symmetry": "Bg", "relative_intensity": null, "raman_active": true, "kinetic_energy": "O 67%, S 30%"}, {"frequency_cm-1": 717, "symmetry": "Bu (⊥ b)", "relative_intensity": 2, "raman_active": false, "kinetic_energy": "O 62%, S 37%"}, {"frequency_cm-1": 845, "symmetry": "Ag", "relative_intensity": null, "raman_active": true, "kinetic_energy": "O 58%, B 39%", "motion": "stretches B–O"}, {"frequency_cm-1": 851, "symmetry": "Bu (⊥ b)", "relative_intensity": 14, "raman_active": false, "kinetic_energy": "B 55%, O 39%"}, {"frequency_cm-1": 855, "symmetry": "Au (∥ b)", "relative_intensity": 14, "raman_active": false, "kinetic_energy": "B 52%, O 42%"}, {"frequency_cm-1": 857, "symmetry": "Bg", "relative_intensity": null, "raman_active": true, "kinetic_energy": "O 57%, B 42%", "motion": "stretches B–O"}, {"frequency_cm-1": 875, "symmetry": "Bg", "relative_intensity": null, "raman_active": true, "kinetic_energy": "O 54%, B 38%"}, {"frequency_cm-1": 881, "symmetry": "Bu (⊥ b)", "relative_intensity": 10, "raman_active": false, "kinetic_energy": "O 54%, B 40%"}, {"frequency_cm-1": 889, "symmetry": "Ag", "relative_intensity": null, "raman_active": true, "kinetic_energy": "O 55%, B 38%"}, {"frequency_cm-1": 893, "symmetry": "Bu (⊥ b)", "relative_intensity": 100, "raman_active": false, "kinetic_energy": "O 72%, B 23%", "motion": "stretches B–O and S–O"}, {"frequency_cm-1": 901, "symmetry": "Au (∥ b)", "relative_intensity": 10, "raman_active": false, "kinetic_energy": "O 63%, B 22%, S 15%", "motion": "stretches S–O"}, {"frequency_cm-1": 918, "symmetry": "Bg", "relative_intensity": null, "raman_active": true, "kinetic_energy": "B 43%, O 37%, S 20%"}, {"frequency_cm-1": 922, "symmetry": "Ag", "relative_intensity": null, "raman_active": true, "kinetic_energy": "O 71%, S 18%", "motion": "stretches S–O and B–O"}, {"frequency_cm-1": 925, "symmetry": "Au (∥ b)", "relative_intensity": 9, "raman_active": false, "kinetic_energy": "O 55%, B 28%, S 17%", "motion": "stretches S–O and B–O"}, {"frequency_cm-1": 945, "symmetry": "Bu (⊥ b)", "relative_intensity": 6, "raman_active": false, "kinetic_energy": "B 41%, S 34%, O 25%", "motion": "stretches S–O"}, {"frequency_cm-1": 972, "symmetry": "Ag", "relative_intensity": null, "raman_active": true, "kinetic_energy": "O 46%, S 34%, B 20%", "motion": "stretches S–O"}, {"frequency_cm-1": 976, "symmetry": "Bg", "relative_intensity": null, "raman_active": true, "kinetic_energy": "O 51%, S 31%, B 18%", "motion": "stretches S–O"}, {"frequency_cm-1": 983, "symmetry": "Au (∥ b)", "relative_intensity": 1, "raman_active": false, "kinetic_energy": "O 62%, B 21%, S 17%", "motion": "stretches S–O and B–O"}, {"frequency_cm-1": 990, "symmetry": "Bg", "relative_intensity": null, "raman_active": true, "kinetic_energy": "O 63%, B 23%", "motion": "stretches S–O and B–O"}, {"frequency_cm-1": 1012, "symmetry": "Ag", "relative_intensity": null, "raman_active": true, "kinetic_energy": "O 42%, B 41%, S 16%", "motion": "stretches B–O"}, {"frequency_cm-1": 1015, "symmetry": "Au (∥ b)", "relative_intensity": 10, "raman_active": false, "kinetic_energy": "B 53%, O 33%", "motion": "stretches B–O"}, {"frequency_cm-1": 1025, "symmetry": "Ag", "relative_intensity": null, "raman_active": true, "kinetic_energy": "O 44%, B 39%, S 17%", "motion": "stretches B–O and S–O"}, {"frequency_cm-1": 1026, "symmetry": "Bu (⊥ b)", "relative_intensity": 68, "raman_active": false, "kinetic_energy": "O 74%", "motion": "stretches S–O and B–O"}, {"frequency_cm-1": 1067, "symmetry": "Bu (⊥ b)", "relative_intensity": 51, "raman_active": false, "kinetic_energy": "O 59%, B 29%", "motion": "stretches B–O and S–O"}, {"frequency_cm-1": 1082, "symmetry": "Au (∥ b)", "relative_intensity": 13, "raman_active": false, "kinetic_energy": "O 66%, B 28%", "motion": "stretches B–O and S–O"}, {"frequency_cm-1": 1084, "symmetry": "Ag", "relative_intensity": null, "raman_active": true, "kinetic_energy": "O 97%", "motion": "stretches S–O"}, {"frequency_cm-1": 1091, "symmetry": "Bg", "relative_intensity": null, "raman_active": true, "kinetic_energy": "O 64%, B 22%", "motion": "stretches S–O and B–O"}, {"frequency_cm-1": 1104, "symmetry": "Bg", "relative_intensity": null, "raman_active": true, "kinetic_energy": "O 81%", "motion": "stretches S–O"}, {"frequency_cm-1": 1134, "symmetry": "Au (∥ b)", "relative_intensity": 0, "raman_active": false, "kinetic_energy": "O 73%, S 18%", "motion": "stretches S–O"}, {"frequency_cm-1": 1144, "symmetry": "Bu (⊥ b)", "relative_intensity": 5, "raman_active": false, "kinetic_energy": "O 73%, S 22%", "motion": "stretches S–O"}, {"frequency_cm-1": 1183, "symmetry": "Bg", "relative_intensity": null, "raman_active": true, "kinetic_energy": "O 62%, S 21%, B 17%", "motion": "stretches S–O"}, {"frequency_cm-1": 1186, "symmetry": "Bu (⊥ b)", "relative_intensity": 17, "raman_active": false, "kinetic_energy": "O 64%, S 26%", "motion": "stretches S–O"}, {"frequency_cm-1": 1196, "symmetry": "Ag", "relative_intensity": null, "raman_active": true, "kinetic_energy": "O 61%, S 26%", "motion": "stretches S–O"}, {"frequency_cm-1": 1200, "symmetry": "Au (∥ b)", "relative_intensity": 0, "raman_active": false, "kinetic_energy": "O 65%, S 31%", "motion": "stretches S–O"}, {"frequency_cm-1": 1209, "symmetry": "Bu (⊥ b)", "relative_intensity": 15, "raman_active": false, "kinetic_energy": "O 69%, S 25%", "motion": "stretches S–O"}, {"frequency_cm-1": 1249, "symmetry": "Bg", "relative_intensity": null, "raman_active": true, "kinetic_energy": "O 64%, S 30%", "motion": "stretches S–O"}, {"frequency_cm-1": 1259, "symmetry": "Au (∥ b)", "relative_intensity": 0, "raman_active": false, "kinetic_energy": "O 66%, S 33%", "motion": "stretches S–O"}, {"frequency_cm-1": 1267, "symmetry": "Ag", "relative_intensity": null, "raman_active": true, "kinetic_energy": "O 66%, S 34%", "motion": "stretches S–O"}, {"frequency_cm-1": 1312, "symmetry": "Bu (⊥ b)", "relative_intensity": 0, "raman_active": false, "kinetic_energy": "O 56%, S 44%", "motion": "stretches S–O"}, {"frequency_cm-1": 1315, "symmetry": "Bg", "relative_intensity": null, "raman_active": true, "kinetic_energy": "O 56%, S 44%", "motion": "stretches S–O"}, {"frequency_cm-1": 1329, "symmetry": "Au (∥ b)", "relative_intensity": 60, "raman_active": false, "kinetic_energy": "O 56%, S 44%", "motion": "stretches S–O"}, {"frequency_cm-1": 1331, "symmetry": "Ag", "relative_intensity": null, "raman_active": true, "kinetic_energy": "O 55%, S 44%", "motion": "stretches S–O"}, {"frequency_cm-1": 1369, "symmetry": "Bu (⊥ b)", "relative_intensity": 7, "raman_active": false, "kinetic_energy": "O 57%, S 43%", "motion": "stretches S–O"}, {"frequency_cm-1": 1374, "symmetry": "Ag", "relative_intensity": null, "raman_active": true, "kinetic_energy": "O 57%, S 43%", "motion": "stretches S–O"}, {"frequency_cm-1": 1376, "symmetry": "Bg", "relative_intensity": null, "raman_active": true, "kinetic_energy": "O 57%, S 43%", "motion": "stretches S–O"}, {"frequency_cm-1": 1377, "symmetry": "Au (∥ b)", "relative_intensity": 10, "raman_active": false, "kinetic_energy": "O 57%, S 43%", "motion": "stretches S–O"}]}, "structure": {"cell": {"a": 17.352, "b": 5.306, "c": 14.43, "beta": 125.8}, "sites": [["Ni", "4e", 0, 0.0917, 0.25], ["B", "8f", 0.2317, 0.2249, 0.1249], ["S", "8f", 0.1308, 0.0733, 0.6685], ["S", "8f", 0.1339, 0.4149, 0.9066], ["O", "8f", 0.0753, 0.289, 0.6092], ["O", "8f", 0.0767, 0.3628, 0.3737], ["O", "8f", 0.0852, 0.1767, 0.8709], ["O", "8f", 0.0938, 0.1043, 0.21], ["O", "8f", 0.15, 0.072, 0.0923], ["O", "8f", 0.1956, 0.447, 0.8641], ["O", "8f", 0.2036, 0.4196, 0.0366], ["O", "8f", 0.2333, 0.1431, 0.7693]], "relaxed_in": "r²SCAN+U (U = 2.4 eV on Ni)", "starting_structure": "a calculated one from the Open Quantum Materials Database"}, "ground_state": {"method": "r²SCAN+U", "program": "dft", "energy_above_hull_meV_per_atom": 0, "magnetic_order": "ferromagnetic", "kind_of_order_is_decided_in_this_method": false}, "notes_on_the_results": {"notes": ["The Born charges, as means over directions and each element's atoms, are 2.49 for Ni, 2.74 for B, 3.73 for S and −1.43 for O. A line's dipole needn't follow from the mean Born charges, since their principal values run from −3.16 to −0.74 for O.", "The lowest vibration at Γ, at 19 cm⁻¹, is too near zero to tell whether the crystal would distort.", "The remaining notes are on the crystal's structure and ground state.", "The magnetic order is undecided, since the lowest states are too close to rank with confidence.", "The gap depends on the order: in r²SCAN+U and on the same k-points, another state, with opposed spins and no net moment, has a gap that is 0.12 eV wider."]}, "run_times": {"this_property": ["r²SCAN+U finite-difference Γ-point phonons with their ground state (46 atoms, 20 k-points, spin-polarised): 37 min on 16 vCPUs (Intel Xeon).", "r²SCAN+U single point with Berry-phase polarisation, 70 runs (46 atoms, 5×5×5 k-mesh, spin-polarised): 83 s to 5.8 min each on 16 vCPUs, summing to 3.7 h.", "HSE06 single point (46 atoms, 5 k-points, spin-polarised): 23 s on 16 vCPUs (AMD EPYC).", "HSE06 DFPT permittivity and Born charges with their ground state (46 atoms, 5 k-points, further k-points of its own for the field's response, spin-polarised): 5.0 min on 32 vCPUs (Intel Xeon).", "Together these used 72 vCPU-hours."]}}